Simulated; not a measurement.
{"formula": "PdGeRuO6", "space_group": "P4_2nm", "property": "band gap", "method": {"name": "HSE06, without phonons or spin–orbit coupling", "program": "dft", "known_error": "In our one test on a magnet of a 4d or 5d metal HSE06's gap was about 2 eV wider than the measured one, and in 44 magnetic insulators of 3d metals it missed by 0.7 eV on average."}, "notes": ["Whether the gap is direct is judged in the zone of the magnetic cell, which is twice as large as the crystal's primitive cell and folds its bands.", "The remaining notes are on the crystal's structure and ground state.", "r²SCAN can choose the wrong magnetic order, or give one to a crystal that really has none."], "caution": "Some of these results are doubtful; see the notes after them.", "structure": {"cell": {"a": 4.494, "c": 9.102}, "sites": [["Pd", "2a", 0, 0, 0], ["Ge", "2a", 0, 0, 0.3329], ["Ru", "2a", 0, 0, 0.6648], ["O", "4c", 0.1872, 0.1872, 0.4945], ["O", "4c", 0.1924, 0.1924, 0.1743], ["O", "4c", 0.1997, 0.1997, 0.8313]], "relaxed_in": "r²SCAN", "starting_structure": "a calculated one from the Alexandria database"}, "values": {"band_gap_eV": 1.83, "gap_type": "direct", "least_direct_gap_eV": 1.83}, "ground_state": {"method": "r²SCAN", "program": "dft", "energy_above_hull_meV_per_atom": 26, "band_gap_eV": 0.53, "magnetic_order": "antiferromagnetic"}, "notes_on_the_results": {"notes": ["HSE06 can hold up moments and open a false gap in a compound of a 4d or 5d metal that is really a metal, as many ruthenates and molybdates are.", "The remaining notes are on the crystal's structure and ground state.", "The ground state leaves out spin–orbit coupling, which is strong on Ru, and can change or remove the moments, and with them the order and any gap."]}, "run_times": {"this_property": ["HSE06 single point with band energies (36 atoms, 45 k-points, bands at 10 k-points, spin-polarised): 98 s on 32 vCPUs (AMD EPYC)."]}}